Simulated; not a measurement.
{"formula": "Zn2MoO4(TeO3)", "space_group": "P2_1", "property": "the gap in a hybrid whose share of exact exchange follows the crystal's screening", "method": {"name": "a dielectric-dependent hybrid, starting from the crystal as relaxed in r²SCAN", "program": "dft", "run_in": "DD-r²SCANH with spin–orbit coupling", "in_general": "DD-r²SCANH is r²SCAN with a share 1/ε∞ of exact exchange at every range. Elements beyond Ni bring spin–orbit coupling, except beside some lanthanides. Zero-point motion, narrowing wide gaps by up to 1 eV, is omitted. Allowing for both, over 39 solids (Riemelmoser et al., 2026, Nat. Commun. 17, 8323) its mean error was 0.1 eV for gaps under 4.5 eV and 0.4 above. HSE06 rivals it only below 2 eV. The DFT code gives the permittivity and the levels, and our own scripts find the band edges among them.", "caveats": ["This hybrid has no fitted number, but its authors chose r²SCAN as its base by agreement with measured band gaps, and this crystal may have been among those compared."]}, "notes": ["The DFT code calculated the crystal as relaxed in r²SCAN, with no atom moved, in the dielectric-dependent hybrid DD-r²SCANH, which here is r²SCAN with 26.2% exact exchange at every range."], "structure": {"cell": {"a": 5.163, "b": 8.43, "c": 7.267, "beta": 99.53}, "sites": [["Zn", "2a", 0.0233, 0, 0.2616], ["Zn", "2a", 0.4476, 0.176, 0.9859], ["Mo", "2a", 0.4227, 0.67, 0.4832], ["Te", "2a", 0.0141, 0.8886, 0.8574], ["O", "2a", 0.1882, 0.346, 0.954], ["O", "2a", 0.2057, 0.6972, 0.8689], ["O", "2a", 0.2212, 0.5204, 0.5522], ["O", "2a", 0.2454, 0.8484, 0.4473], ["O", "2a", 0.2522, 0.9891, 0.0487], ["O", "2a", 0.2872, 0.1935, 0.3453], ["O", "2a", 0.4966, 0.1096, 0.7337]], "relaxed_in": "r²SCAN", "starting_structure": "a measured one from the Crystallography Open Database"}, "values": {"band_gap_by_DD-r²SCANH_in_eV": 5.89, "excess_of_the_least_direct_gap_over_the_band_gap_by_DD-r²SCANH_in_eV": 0, "electronic_permittivity_by_r²SCAN": 3.82}, "notes_on_the_results": {"notes": ["That share is the inverse of the electronic permittivity, which by perturbation theory in r²SCAN is 3.82, the mean of the principal values 3.72, 3.74 and 4.01.", "Band gap in DD-r²SCANH, with spin–orbit coupling: 5.89 eV, direct, at Γ. Without the coupling the band gap is 5.90 eV. The change that the coupling makes was found on a coarser k-mesh."]}, "run_times": {"this_calculation": ["r²SCAN DFPT permittivity and Born charges with their ground state (22 atoms, 36 k-points, further k-points of its own for the field's response): 42 s on 16 vCPUs (Intel Xeon).", "r²SCAN-based global hybrid single point with band energies, 2 runs (22 atoms, bands at 7 k-points): 97 s (20 k-points) and 2.0 min (12 k-points) on 16 vCPUs (AMD EPYC).", "r²SCAN+SOC single point with band energies (22 atoms, 20 k-points, with a search for the band edges over many further k-points): 56 s on 16 vCPUs (AMD EPYC).", "r²SCAN-based global hybrid+SOC single point with band energies (22 atoms, 12 k-points, bands at 2 k-points): 2.6 min on 32 vCPUs (AMD EPYC).", "Together these used 2.8 vCPU-hours."]}}